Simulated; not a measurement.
{"material": "amorphous SiO₂/largely crystalline HfO₂ with an oxide layer of 50% Nb and 50% Tb", "family": "dipole layers between amorphous silica and largely crystalline hafnia", "design": {"dopant": "Nb", "codopant": "Tb", "share": 50}, "added_cations_1e14_per_cm2": {"Nb": 3.63, "Tb": 3.63}, "method": "Learned potentials made this structure. NEP89 quenched the two films, and PET-MAD relaxed them, and then, with every mass set to 25 u, melted the middle of the stack at 5000 K, held it at 3200 K for 4.5 ps, cooled it to 1400 K in 9 ps and then to 100 K, and relaxed it. r²SCAN in our DFT code at 500 eV (PAW, Γ point, dipole correction) then relaxed it for up to 12 steps, towards 0.12 eV/Å. Atoms tagged 0 stayed where the potentials put them, and those tagged 2 moved as one body. The undoped stacks' and crystalline oxides' values were calculated beforehand in our DFT code, with the same PAW files. A threshold shift is the vacuum step of a blank, which is the same stack with a layer of HfO₂, less this stack's. The learned potential is poor for open 4f shells, so it melted Y in place of Tb, and only the DFT relaxation tells the two apart. There Tb is trivalent, with its 4f electrons held in the core, so their levels are left out of the gap.", "check_against_measurements": "This method missed its check: for six elements, differences between mean shifts were 0.32 V off, where 0.25 was allowed and predicting no change gives 0.44. That supports a large change's direction, and not its size. The other quantities are unchecked. No measured shift was compared for Nb. No measured shift was compared for Tb.", "limits": "There is no silicon channel, gate metal or fixed charge, and the layer was put at the interface by hand. The potentials have no explicit long-range electrostatics. PET-MAD's energies favour large dipoles more than r²SCAN's do, so it probably exaggerates differences between layers. The slab's free faces can set its gap. The melt's height is fixed by an assumed volume for each oxide, which the added thickness mostly repeats.", "note": "This is one small glass. Its step scatters from glass to glass by 0.6 to 1.2 V, depending on the layer, so only the mean of many is a prediction. A state's shares are as our DFT code divides it among the atoms, and another division would give other shares.", "caution": "Some of these results are doubtful; see the notes after them.", "zero_of_the_shifts": "The blank only adds HfO₂ to HfO₂, which should shift nothing, yet its vacuum step lies 0.26 ± 0.05 V from that of the stack with no layer, for an unknown cause. So the zero of these shifts is unsure by about that much, and those from the blank were mostly more negative than the measured ones. This layer's mean shift is negative from the blank and positive from the stack with no layer, so the calculation doesn't show which way it moves a threshold.", "threshold_shift_of_all_cells_V": {"mean": -0.138, "standard_error": 0.072, "cells": 128, "mean_from_the_stack_with_no_layer": 0.127}, "r2SCAN": {"vacuum_step_hafnia_less_silica_eV": -2.552, "slab_gap_eV": 1.662, "highest_filled_state_shares": {"Si": 0.05, "O": 0.95, "Hf": 0.0, "Nb": 0.0, "Tb": 0.0}, "lowest_empty_state_shares": {"Si": 0.0, "O": 0.34, "Hf": 0.05, "Nb": 0.6, "Tb": 0.01}, "threshold_shift_V": 0.7, "largest_force_left_eV_per_angstrom": 0.487, "dopants": {"Nb": {"effective_coordination_number": 4.42, "oxygen_bond_angstrom": 1.902, "share_of_its_oxygens_on_Si": 0.22, "share_of_its_oxygens_on_Hf": 0.61}, "Tb": {"effective_coordination_number": 5.33, "oxygen_bond_angstrom": 2.276, "share_of_its_oxygens_on_Si": 0.24, "share_of_its_oxygens_on_Hf": 0.67}}, "Si_O_Si_bridges": 42, "oxygens_on_one_Si": 12, "O_O_bonds": 0}, "structure_from_the_learned_potentials": {"cell_angstrom": [10.5, 10.5, 29.0], "elements": "Si Si Si O O O O O Si O O O O O O O O O Si O Si O O O Si O O O O O Si O Si O O Si Si O Si Si Si O O O Si O O O Si O O Si O Si Si O O O O O O O O Si O O O Si Si O Si Si Hf O O Hf Hf O Hf O O O O O O Hf O Hf O Hf Hf O O Hf Hf O O O O Hf O O Hf O O O O Hf Hf Hf O Hf O O O O O Hf O O O O O Hf O Hf Hf O Hf O O O Hf O Hf O O O O O Hf O O O O O Nb O O O O O Tb O O O Nb Tb O O Tb Tb O Nb Nb O O O", "tags": "101000110010010110110100101010110101100011110110011011010001100101011000122122212221121222221212122211121121112211112121112121221111222221211121111111111111111111111111", "positions_angstrom": [[4.022, 6.002, 11.095], [5.356, 6.507, 5.693], [5.391, 1.862, 9.013], [4.18, 5.397, 5.532], [1.628, 4.806, 5.46], [1.114, 8.47, 7.627], [6.904, 9.461, 11.679], [5.907, 4.841, 14.764], [8.049, 5.33, 5.905], [6.78, 2.412, 8.358], [4.155, 3.163, 13.773], [6.089, 2.103, 5.841], [2.906, 4.525, 7.756], [5.488, 1.024, 13.11], [0.042, 10.028, 5.828], [7.509, 3.951, 11.273], [7.626, 6.64, 11.648], [6.75, 5.894, 5.1], [3.064, 3.879, 9.223], [5.598, 8.399, 9.522], [1.043, 8.726, 6.035], [5.57, 5.742, 10.446], [2.514, 9.02, 5.476], [9.442, 9.755, 8.161], [0.487, 1.993, 9.311], [4.476, 9.098, 7.379], [3.061, 7.393, 11.421], [7.927, 3.803, 6.413], [0.954, 8.857, 10.086], [8.487, 1.21, 6.61], [8.867, 3.031, 11.265], [1.718, 3.004, 9.364], [0.017, 8.71, 8.785], [9.281, 3.165, 14.769], [3.513, 2.834, 5.819], [3.965, 1.603, 13.459], [1.48, 0.769, 12.012], [0.571, 7.324, 5.374], [4.574, 1.642, 6.192], [4.758, 7.742, 8.213], [7.214, 5.44, 10.62], [0.849, 0.946, 10.528], [5.768, 0.636, 9.997], [3.512, 5.324, 15.219], [0.358, 5.767, 5.813], [9.573, 2.684, 9.826], [0.598, 7.341, 12.334], [5.62, 6.753, 7.276], [9.351, 6.058, 8.339], [4.446, 3.055, 9.599], [8.375, 5.317, 9.464], [4.083, 9.208, 5.798], [3.004, 4.986, 10.403], [10.483, 2.876, 13.733], [9.804, 0.37, 7.032], [9.689, 7.388, 9.152], [4.896, 7.964, 5.074], [0.142, 5.61, 7.434], [4.504, 1.344, 7.797], [9.998, 3.574, 12.303], [1.984, 8.74, 14.801], [0.369, 1.413, 7.737], [4.37, 0.25, 5.374], [4.478, 4.734, 13.994], [9.456, 5.36, 5.078], [2.919, 1.512, 12.214], [3.315, 7.041, 8.379], [1.56, 8.201, 11.412], [5.592, 9.615, 10.601], [8.207, 6.273, 7.225], [3.06, 4.377, 6.133], [7.349, 2.369, 6.822], [5.094, 4.598, 16.722], [10.007, 5.174, 23.87], [6.51, 7.981, 23.925], [6.784, 2.216, 18.419], [1.26, 9.132, 23.494], [10.009, 10.424, 23.871], [8.257, 3.881, 23.499], [1.369, 3.82, 18.066], [1.259, 7.662, 22.104], [1.257, 5.138, 21.912], [3.007, 5.174, 23.866], [8.274, 1.612, 11.912], [0.514, 6.024, 15.836], [3.009, 1.298, 22.396], [3.021, 1.11, 20.262], [8.26, 9.131, 23.499], [6.505, 2.731, 23.926], [6.508, 1.295, 22.401], [1.258, 3.882, 23.494], [8.256, 2.41, 22.112], [6.39, 6.14, 20.177], [3.009, 6.548, 22.396], [8.22, 5.44, 19.552], [4.767, 10.387, 21.913], [6.52, 1.078, 20.246], [3.009, 7.984, 23.921], [4.764, 5.138, 21.914], [4.759, 3.882, 23.496], [4.826, 1.159, 18.241], [8.224, 7.71, 18.697], [1.236, 10.419, 19.696], [8.259, 7.661, 22.11], [7.885, 3.547, 19.364], [7.659, 0.896, 14.726], [8.258, 5.135, 21.916], [1.786, 4.504, 16.092], [10.126, 7.35, 17.806], [3.127, 2.45, 18.51], [4.761, 7.662, 22.108], [10.006, 1.296, 22.399], [9.664, 8.506, 16.284], [0.092, 0.419, 15.761], [6.213, 9.072, 19.331], [10.062, 6.007, 20.202], [8.258, 10.386, 21.916], [1.901, 10.337, 16.009], [6.508, 5.172, 23.873], [6.752, 3.35, 16.733], [2.984, 6.423, 20.258], [9.11, 5.542, 17.69], [1.257, 10.387, 21.912], [8.708, 10.344, 16.065], [10.012, 7.984, 23.922], [4.805, 10.419, 19.804], [4.762, 9.132, 23.497], [1.256, 2.411, 22.105], [1.386, 5.067, 19.723], [5.169, 3.625, 18.708], [2.981, 3.816, 20.065], [10.118, 0.914, 20.241], [6.51, 6.546, 22.4], [4.759, 2.412, 22.106], [10.008, 6.547, 22.398], [6.509, 10.422, 23.875], [3.01, 10.424, 23.864], [8.485, 9.287, 13.646], [3.006, 2.734, 23.92], [1.885, 8.767, 17.389], [4.613, 5.124, 19.872], [3.127, 9.066, 19.737], [10.009, 2.734, 23.923], [7.07, 9.011, 16.377], [1.434, 6.489, 18.303], [3.497, 3.279, 16.697], [6.493, 7.951, 17.696], [1.789, 9.658, 12.263], [8.404, 6.615, 14.341], [4.557, 8.305, 17.455], [1.916, 0.867, 17.934], [10.439, 8.951, 19.2], [8.194, 4.764, 15.705], [4.009, 5.873, 18.046], [6.5, 6.138, 17.125], [8.115, 0.684, 17.819], [7.299, 0.462, 12.973], [3.761, 8.877, 13.436], [5.754, 7.974, 13.816], [0.469, 1.372, 13.161], [8.411, 9.913, 19.738], [0.104, 7.605, 14.403], [1.294, 3.476, 14.51], [3.038, 7.711, 18.403], [7.435, 7.718, 13.184], [3.393, 0.566, 14.623], [4.304, 5.612, 12.671], [4.355, 9.603, 11.585]]}, "structure_after_r2SCAN": {"cell_angstrom": [10.5, 10.5, 29.0], "elements": "Si Si Si O O O O O Si O O O O O O O O O Si O Si O O O Si O O O O O Si O Si O O Si Si O Si Si Si O O O Si O O O Si O O Si O Si Si O O O O O O O O Si O O O Si Si O Si Si Hf O O Hf Hf O Hf O O O O O O Hf O Hf O Hf Hf O O Hf Hf O O O O Hf O O Hf O O O O Hf Hf Hf O Hf O O O O O Hf O O O O O Hf O Hf Hf O Hf O O O Hf O Hf O O O O O Hf O O O O O Nb O O O O O Tb O O O Nb Tb O O Tb Tb O Nb Nb O O O", "tags": "101000110010010110110100101010110101100011110110011011010001100101011000122122212221121222221212122211121121112211112121112121221111222221211121111111111111111111111111", "positions_angstrom": [[4.058, 6.137, 10.556], [5.356, 6.507, 5.693], [5.402, 1.835, 9.011], [4.18, 5.397, 5.532], [1.628, 4.806, 5.46], [1.114, 8.47, 7.627], [7.118, 9.476, 11.571], [6.093, 4.824, 14.24], [8.049, 5.33, 5.905], [6.78, 2.412, 8.358], [4.163, 3.375, 13.192], [6.089, 2.103, 5.841], [2.906, 4.525, 7.756], [5.656, 1.315, 12.804], [0.042, 10.028, 5.828], [7.55, 3.964, 11.248], [7.538, 6.646, 11.482], [6.75, 5.894, 5.1], [3.085, 3.823, 9.19], [5.591, 8.381, 9.546], [1.043, 8.726, 6.035], [5.629, 5.66, 10.084], [2.514, 9.02, 5.476], [9.442, 9.755, 8.161], [0.506, 1.984, 9.276], [4.476, 9.098, 7.379], [3.173, 7.518, 11.029], [7.927, 3.803, 6.413], [0.942, 8.945, 10.042], [8.487, 1.21, 6.61], [8.954, 3.106, 11.202], [1.759, 2.952, 9.347], [0.017, 8.71, 8.785], [9.556, 2.965, 14.637], [3.513, 2.834, 5.819], [4.087, 1.752, 13.115], [1.645, 0.74, 11.839], [0.571, 7.324, 5.374], [4.574, 1.642, 6.192], [4.758, 7.742, 8.213], [7.228, 5.399, 10.486], [0.859, 0.898, 10.434], [5.763, 0.586, 9.984], [3.752, 5.514, 14.799], [0.358, 5.767, 5.813], [9.624, 2.732, 9.763], [0.869, 7.235, 12.147], [5.62, 6.753, 7.276], [9.351, 6.058, 8.339], [4.468, 3.024, 9.61], [8.458, 5.234, 9.426], [4.083, 9.208, 5.798], [2.995, 4.952, 10.344], [10.723, 2.914, 13.549], [9.804, 0.37, 7.032], [9.689, 7.388, 9.163], [4.896, 7.964, 5.074], [0.142, 5.61, 7.434], [4.504, 1.344, 7.797], [10.105, 3.677, 12.204], [2.468, 8.665, 14.607], [0.369, 1.413, 7.737], [4.37, 0.25, 5.374], [4.633, 4.866, 13.532], [9.456, 5.36, 5.078], [3.105, 1.452, 11.858], [3.315, 7.041, 8.379], [1.688, 8.254, 11.249], [5.699, 9.581, 10.634], [8.207, 6.273, 7.225], [3.06, 4.377, 6.133], [7.349, 2.369, 6.822], [5.497, 4.581, 16.212], [10.496, 5.077, 23.393], [6.999, 7.884, 23.449], [7.196, 2.157, 17.904], [1.749, 9.035, 23.018], [10.498, 10.327, 23.394], [8.747, 3.784, 23.022], [1.741, 3.702, 17.681], [1.748, 7.565, 21.627], [1.746, 5.04, 21.435], [3.496, 5.077, 23.389], [8.459, 1.66, 11.847], [0.75, 6.172, 15.506], [3.498, 1.201, 21.919], [3.502, 1.035, 19.786], [8.75, 9.034, 23.022], [6.995, 2.634, 23.45], [6.997, 1.198, 21.924], [1.747, 3.785, 23.017], [8.745, 2.313, 21.636], [6.847, 6.059, 19.711], [3.498, 6.451, 21.919], [8.679, 5.339, 19.151], [5.256, 10.29, 21.436], [6.956, 1.016, 19.764], [3.499, 7.887, 23.444], [5.253, 5.041, 21.437], [5.248, 3.784, 23.02], [5.262, 1.077, 17.733], [8.64, 7.56, 18.303], [1.715, 10.273, 19.221], [8.748, 7.564, 21.633], [8.257, 3.476, 18.911], [7.648, 0.875, 14.581], [8.747, 5.038, 21.439], [2.098, 4.674, 15.823], [10.576, 7.255, 17.44], [3.577, 2.401, 18.039], [5.25, 7.565, 21.631], [10.495, 1.198, 21.922], [9.954, 8.534, 16.107], [0.471, 0.238, 15.3], [6.667, 8.966, 18.958], [10.56, 5.952, 19.728], [8.747, 10.288, 21.44], [2.321, 10.377, 15.622], [6.997, 5.075, 23.396], [7.125, 3.351, 16.251], [3.432, 6.337, 19.786], [9.559, 5.412, 17.313], [1.746, 10.29, 21.435], [9.038, 10.343, 15.626], [10.501, 7.886, 23.445], [5.273, 10.356, 19.323], [5.251, 9.035, 23.02], [1.745, 2.314, 21.628], [1.844, 4.962, 19.271], [5.564, 3.534, 18.226], [3.447, 3.743, 19.605], [10.623, 0.817, 19.766], [6.999, 6.448, 21.923], [5.248, 2.315, 21.63], [10.497, 6.45, 21.921], [6.998, 10.325, 23.398], [3.499, 10.327, 23.388], [8.808, 9.361, 13.506], [3.496, 2.637, 23.443], [2.235, 8.765, 17.152], [5.085, 5.037, 19.393], [3.605, 8.968, 19.39], [10.498, 2.636, 23.447], [7.458, 8.98, 16.088], [1.976, 6.288, 17.728], [3.84, 3.387, 16.259], [6.92, 7.845, 17.328], [1.888, 9.639, 12.174], [8.788, 6.653, 14.007], [4.963, 8.315, 17.085], [2.34, 0.831, 17.501], [10.882, 8.783, 18.917], [8.638, 4.795, 15.352], [4.544, 5.876, 17.616], [6.951, 6.078, 16.618], [8.544, 0.664, 17.401], [7.361, 0.559, 12.82], [4.043, 8.067, 13.194], [6.148, 7.909, 13.873], [0.742, 1.463, 12.985], [8.881, 9.837, 19.258], [0.382, 7.842, 14.147], [1.48, 3.668, 14.283], [3.478, 7.663, 18.009], [7.715, 7.783, 12.99], [3.54, 0.969, 14.439], [4.444, 5.9, 12.288], [4.626, 9.506, 11.798]]}, "notes_on_the_results": {"known_limit": "Where our DFT code holds a lanthanide's 4f shell in the core, it uses pslibrary's PAW files with an added f projector. That projector was set by agreement with VASP, so a repeat in VASP isn't wholly independent. "}, "run_times": ["melt and quench of 2 cells with the learned potential PET-MAD, 64 runs (168 atoms): 2,110 to 5,756 s each on 4 vCPUs (AMD EPYC, Intel Xeon).", "r²SCAN relaxation in our DFT code, 128 runs (168 atoms): 141 to 1,227 s each on 16 vCPUs (AMD EPYC, Intel Xeon).", "HSE06 single point in our DFT code, 4 runs (168 atoms): 643 to 1,823 s each on 16 vCPUs (AMD EPYC, Intel Xeon)."]}